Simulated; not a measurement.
{"formula": "Dy2S3", "space_group": "Pnma", "property": "infrared spectrum", "method": {"name": "r²SCAN, from the harmonic vibrations at Γ and the Born charges", "program": "our DFT code", "known_error": "In our tests of r²SCAN on 200 measured infrared and Raman lines of 41 crystals, half of the frequencies were within 1.6% and nine in ten within 7%, soft ones worst, but no intensity was compared with a measurement; none of those tests used our PAW files with 4f in the core."}, "notes": ["By symmetry, the optical modes are 10Ag + 5B1g + 10B2g + 5B3g, seen in Raman spectra alone; 9B1u + 4B2u + 9B3u, seen in infrared spectra alone; and 5Au, seen in neither.", "Only a few kinds of bond are examined in naming a mode's motion, so it may also stretch others.", "The lines are at their harmonic, transverse frequencies. Stability away from Γ wasn't calculated. Intensities are areas, averaged over directions and for a mole of the formula as it's written. A relative one has the largest as 100, and is null where symmetry forbids the line. Brackets give the direction of the field that is absorbed. Only the main shares of the kinetic energy are given.", "The remaining notes are on the crystal's structure and ground state.", "A real form can lie above another if it is made at high pressure or temperature. DFT can also misrank two forms, as r²SCAN puts rutile above anatase, and hcp Co above bcc.", "Dy is calculated as trivalent, with its 4f electrons held in the core, so their moment and levels are left out. Its PAW file is pslibrary's, regenerated with an added f projector that was set by agreement with VASP."], "caution": "Some of these results are doubtful; see the notes after them.", "values": {"infrared_active_lines": 22, "strongest_line_cm-1": 205, "its_intensity_km_per_mol": 598, "total_intensity_km_per_mol": 2451, "highest_polar_longitudinal_frequency_cm-1": 345, "lines": [{"frequency_cm-1": 48, "symmetry": "B2g", "relative_intensity": null, "raman_active": true, "kinetic_energy": "Dy 89%"}, {"frequency_cm-1": 63, "symmetry": "Au", "relative_intensity": null, "raman_active": false, "kinetic_energy": "Dy 85%, S 15%"}, {"frequency_cm-1": 63, "symmetry": "B3u (∥ a)", "relative_intensity": 0, "raman_active": false, "kinetic_energy": "Dy 84%, S 16%"}, {"frequency_cm-1": 73, "symmetry": "B1g", "relative_intensity": null, "raman_active": true, "kinetic_energy": "Dy 92%"}, {"frequency_cm-1": 75, "symmetry": "Ag", "relative_intensity": null, "raman_active": true, "kinetic_energy": "Dy 94%"}, {"frequency_cm-1": 75, "symmetry": "Au", "relative_intensity": null, "raman_active": false, "kinetic_energy": "Dy 93%"}, {"frequency_cm-1": 77, "symmetry": "B3g", "relative_intensity": null, "raman_active": true, "kinetic_energy": "Dy 92%"}, {"frequency_cm-1": 79, "symmetry": "B1u (∥ c)", "relative_intensity": 0, "raman_active": false, "kinetic_energy": "Dy 89%"}, {"frequency_cm-1": 81, "symmetry": "Ag", "relative_intensity": null, "raman_active": true, "kinetic_energy": "Dy 93%"}, {"frequency_cm-1": 82, "symmetry": "B3g", "relative_intensity": null, "raman_active": true, "kinetic_energy": "Dy 95%"}, {"frequency_cm-1": 83, "symmetry": "B1g", "relative_intensity": null, "raman_active": true, "kinetic_energy": "Dy 94%"}, {"frequency_cm-1": 90, "symmetry": "B2u (∥ b)", "relative_intensity": 0, "raman_active": false, "kinetic_energy": "Dy 97%"}, {"frequency_cm-1": 92, "symmetry": "Ag", "relative_intensity": null, "raman_active": true, "kinetic_energy": "Dy 94%"}, {"frequency_cm-1": 105, "symmetry": "B3u (∥ a)", "relative_intensity": 0, "raman_active": false, "kinetic_energy": "Dy 92%"}, {"frequency_cm-1": 119, "symmetry": "B2g", "relative_intensity": null, "raman_active": true, "kinetic_energy": "Dy 95%"}, {"frequency_cm-1": 123, "symmetry": "B1u (∥ c)", "relative_intensity": 7, "raman_active": false, "kinetic_energy": "Dy 92%"}, {"frequency_cm-1": 124, "symmetry": "B2g", "relative_intensity": null, "raman_active": true, "kinetic_energy": "Dy 93%"}, {"frequency_cm-1": 125, "symmetry": "B3u (∥ a)", "relative_intensity": 0, "raman_active": false, "kinetic_energy": "Dy 82%, S 18%"}, {"frequency_cm-1": 130, "symmetry": "B1u (∥ c)", "relative_intensity": 0, "raman_active": false, "kinetic_energy": "Dy 91%"}, {"frequency_cm-1": 138, "symmetry": "B2g", "relative_intensity": null, "raman_active": true, "kinetic_energy": "Dy 92%"}, {"frequency_cm-1": 158, "symmetry": "Ag", "relative_intensity": null, "raman_active": true, "kinetic_energy": "Dy 84%, S 16%"}, {"frequency_cm-1": 167, "symmetry": "Au", "relative_intensity": null, "raman_active": false, "kinetic_energy": "S 91%"}, {"frequency_cm-1": 173, "symmetry": "B1g", "relative_intensity": null, "raman_active": true, "kinetic_energy": "S 93%"}, {"frequency_cm-1": 176, "symmetry": "B3u (∥ a)", "relative_intensity": 16, "raman_active": false, "kinetic_energy": "S 81%, Dy 19%"}, {"frequency_cm-1": 177, "symmetry": "B2u (∥ b)", "relative_intensity": 63, "raman_active": false, "kinetic_energy": "S 86%"}, {"frequency_cm-1": 183, "symmetry": "Ag", "relative_intensity": null, "raman_active": true, "kinetic_energy": "S 85%"}, {"frequency_cm-1": 184, "symmetry": "B3g", "relative_intensity": null, "raman_active": true, "kinetic_energy": "S 94%"}, {"frequency_cm-1": 185, "symmetry": "B1u (∥ c)", "relative_intensity": 89, "raman_active": false, "kinetic_energy": "S 82%, Dy 18%", "motion": "stretches Dy–S"}, {"frequency_cm-1": 203, "symmetry": "B1u (∥ c)", "relative_intensity": 19, "raman_active": false, "kinetic_energy": "S 89%", "motion": "stretches Dy–S"}, {"frequency_cm-1": 204, "symmetry": "Ag", "relative_intensity": null, "raman_active": true, "kinetic_energy": "S 91%", "motion": "stretches Dy–S"}, {"frequency_cm-1": 205, "symmetry": "B3u (∥ a)", "relative_intensity": 100, "raman_active": false, "kinetic_energy": "S 81%, Dy 19%", "motion": "stretches Dy–S"}, {"frequency_cm-1": 220, "symmetry": "B2g", "relative_intensity": null, "raman_active": true, "kinetic_energy": "S 86%", "motion": "stretches Dy–S"}, {"frequency_cm-1": 228, "symmetry": "B2u (∥ b)", "relative_intensity": 29, "raman_active": false, "kinetic_energy": "S 95%", "motion": "stretches Dy–S"}, {"frequency_cm-1": 228, "symmetry": "B3u (∥ a)", "relative_intensity": 16, "raman_active": false, "kinetic_energy": "S 88%", "motion": "stretches Dy–S"}, {"frequency_cm-1": 229, "symmetry": "Au", "relative_intensity": null, "raman_active": false, "kinetic_energy": "S 93%", "motion": "stretches Dy–S"}, {"frequency_cm-1": 231, "symmetry": "B2g", "relative_intensity": null, "raman_active": true, "kinetic_energy": "S 99%"}, {"frequency_cm-1": 234, "symmetry": "B1u (∥ c)", "relative_intensity": 8, "raman_active": false, "kinetic_energy": "S 92%", "motion": "stretches Dy–S"}, {"frequency_cm-1": 234, "symmetry": "B2u (∥ b)", "relative_intensity": 47, "raman_active": false, "kinetic_energy": "S 94%", "motion": "stretches Dy–S"}, {"frequency_cm-1": 237, "symmetry": "Au", "relative_intensity": null, "raman_active": false, "kinetic_energy": "S 94%", "motion": "stretches Dy–S"}, {"frequency_cm-1": 248, "symmetry": "B1g", "relative_intensity": null, "raman_active": true, "kinetic_energy": "S 95%", "motion": "stretches Dy–S"}, {"frequency_cm-1": 248, "symmetry": "B3g", "relative_intensity": null, "raman_active": true, "kinetic_energy": "S 95%", "motion": "stretches Dy–S"}, {"frequency_cm-1": 248, "symmetry": "Ag", "relative_intensity": null, "raman_active": true, "kinetic_energy": "S 97%", "motion": "stretches Dy–S"}, {"frequency_cm-1": 250, "symmetry": "B1u (∥ c)", "relative_intensity": 0, "raman_active": false, "kinetic_energy": "S 96%"}, {"frequency_cm-1": 255, "symmetry": "B2g", "relative_intensity": null, "raman_active": true, "kinetic_energy": "S 99%"}, {"frequency_cm-1": 258, "symmetry": "B3g", "relative_intensity": null, "raman_active": true, "kinetic_energy": "S 98%", "motion": "stretches Dy–S"}, {"frequency_cm-1": 260, "symmetry": "B1g", "relative_intensity": null, "raman_active": true, "kinetic_energy": "S 98%", "motion": "stretches Dy–S"}, {"frequency_cm-1": 269, "symmetry": "Ag", "relative_intensity": null, "raman_active": true, "kinetic_energy": "S 97%", "motion": "stretches Dy–S"}, {"frequency_cm-1": 278, "symmetry": "B2g", "relative_intensity": null, "raman_active": true, "kinetic_energy": "S 96%", "motion": "stretches Dy–S"}, {"frequency_cm-1": 282, "symmetry": "B3u (∥ a)", "relative_intensity": 0, "raman_active": false, "kinetic_energy": "S 97%", "motion": "stretches Dy–S"}, {"frequency_cm-1": 286, "symmetry": "Ag", "relative_intensity": null, "raman_active": true, "kinetic_energy": "S 97%", "motion": "stretches Dy–S"}, {"frequency_cm-1": 290, "symmetry": "B3u (∥ a)", "relative_intensity": 3, "raman_active": false, "kinetic_energy": "S 90%", "motion": "stretches Dy–S"}, {"frequency_cm-1": 296, "symmetry": "B1u (∥ c)", "relative_intensity": 10, "raman_active": false, "kinetic_energy": "S 91%", "motion": "stretches Dy–S"}, {"frequency_cm-1": 312, "symmetry": "B2g", "relative_intensity": null, "raman_active": true, "kinetic_energy": "S 95%", "motion": "stretches Dy–S"}, {"frequency_cm-1": 325, "symmetry": "B3u (∥ a)", "relative_intensity": 0, "raman_active": false, "kinetic_energy": "S 99%", "motion": "stretches Dy–S"}, {"frequency_cm-1": 333, "symmetry": "B2g", "relative_intensity": null, "raman_active": true, "kinetic_energy": "S 95%", "motion": "stretches Dy–S"}, {"frequency_cm-1": 333, "symmetry": "Ag", "relative_intensity": null, "raman_active": true, "kinetic_energy": "S 99%", "motion": "stretches Dy–S"}, {"frequency_cm-1": 345, "symmetry": "B1u (∥ c)", "relative_intensity": 0, "raman_active": false, "kinetic_energy": "S 99%", "motion": "stretches Dy–S"}]}, "structure": {"cell": {"a": 10.617, "b": 3.862, "c": 10.468}, "sites": [["Dy", "4c", 0.0102, 0.25, 0.1866], ["Dy", "4c", 0.1918, 0.25, 0.5039], ["S", "4c", 0.1191, 0.25, 0.9444], ["S", "4c", 0.2727, 0.25, 0.1955], ["S", "4c", 0.4539, 0.25, 0.873]], "relaxed_in": "r²SCAN", "starting_structure": "a measured one from the Crystallography Open Database"}, "ground_state": {"method": "r²SCAN", "program": "our DFT code", "energy_above_hull_meV_per_atom": 7, "magnetic_order_without_4f_moments": "none"}, "notes_on_the_results": {"notes": ["The second strongest line, at 185 cm⁻¹, is 89% as strong as the strongest, so a small error could make them change places.", "The Born charges, as means over directions and each element's atoms, are 3.90 for Dy and −2.60 for S. A line's dipole needn't follow from the mean Born charges, since their principal values run from −3.09 to −1.93 for S.", "The remaining notes are on the crystal's structure and ground state.", "The crystal lies 7 meV per atom above another structure of this formula, one built by analogy with a form of Tm₂S₃, in space group Ia-3.", "At its size, the gap in r²SCAN is typically 20 to 40% too narrow, by our tests, and can be under half the real one."]}, "run_times": {"this_property": ["Our DFT code, r²SCAN DFPT Γ-point phonons, permittivity and Born charges with their ground state (20 atoms, 72 k-points, 504-point k-mesh for the field's response in a reduced basis): 2.7 min on one H100 GPU."]}}